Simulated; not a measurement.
{"formula": "KNp2Se6", "space_group": "Immm", "property": "a calculation that gave no result", "of": {"calculation": "the Boltzmann equation for a magnet"}, "method": {"name": "An attempt at harmonic phonons and their coupling to each spin's electrons by linear response in PBEsol, without spin–orbit coupling, and then at the Boltzmann equation", "program": "dft"}, "notes": ["The remaining notes are on the crystal's structure and ground state.", "A partly filled 5f shell has several states in r²SCAN, and a calculation can end in one that is up to 0.1 eV per atom above the lowest, with another gap and another ranking of the magnetic orders.", "The ground state's moments on neptunium are the spins alone, without the orbital moments that spin–orbit coupling brings. The real moments on neptunium, and their order, may be quite different, or they may vanish.", "r²SCAN puts the filled 5f levels of neptunium too high and the empty ones too low, which can close a gap, and then makes its magnetic order unreliable.", "r²SCAN+rVV10 can give a metal moments that are too large, or that the real one lacks, and can choose the wrong order."], "caution": "The crystal's structure or ground state is in some doubt; see the notes after the results.", "structure": {"cell": {"a": 4.155, "b": 5.699, "c": 21.172}, "sites": [["K", "2a", 0, 0, 0], ["Np", "4j", 0.5, 0, 0.3162], ["Se", "4i", 0, 0, 0.2205], ["Se", "8l", 0, 0.2081, 0.4]], "relaxed_in": "r²SCAN+rVV10", "starting_structure": "a measured one from the Crystallography Open Database"}, "ground_state": {"method": "r²SCAN+rVV10", "program": "dft", "energy_above_hull_meV_per_atom": 0, "magnetic_order": "ferromagnetic", "kind_of_order_is_decided_in_this_method": false}, "notes_on_the_results": {"notes": ["It was stopped before it finished.", "The remaining notes are on the crystal's structure and ground state.", "The magnetic order is undecided, since an order that lay near or below parallel spins in rougher runs has no final run on this structure.", "A distortion to a lower symmetry shifts atoms by up to 0.03 Å, which is averaged out in the structure that is given."]}, "run_times": {"this_calculation": ["PBEsol single point (18 atoms, 24 k-points, spin-polarised): 2.1 min on 4 vCPUs (Intel Xeon).", "PBEsol single point (18 atoms, 192 k-points, spin-polarised): 2.9 min on 16 vCPUs (Intel Xeon).", "PBEsol relaxation, with its SCF unconverged, 2 runs (18 atoms, 96 k-points, spin-polarised, 3 steps): 7.3 to 7.4 min each on 16 vCPUs.", "PBEsol relaxation, 2 runs (18 atoms, spin-polarised): 11 min (192 k-points, 7 steps) and 1.8 h (96 k-points, 11 steps) on 16 vCPUs (Intel Xeon).", "PBEsol DFPT electron–phonon coupling with its ground state and Boltzmann resistivity, unfinished (18 atoms, 162 k-points, 6-point q-mesh, spin-polarised): 20 h on 60 vCPUs (Intel Xeon).", "Together these used 1236 vCPU-hours."]}}